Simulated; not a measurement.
{"formula": "FeIrBr6", "space_group": "P-31c", "property": "refractive index and optical absorption", "method": {"name": "r²SCAN+U+rVV10 by independent particles, moved to HSE06's gap, without excitons, local fields, phonons or spin–orbit coupling", "program": "dft", "known_error": "We have no test on magnets, and in our tests on 54 other crystals with direct gaps over 1.2 eV, it missed the refractive index measured below the gap by 3% on average."}, "notes": ["In a magnet one shift for all transitions is crude, and those within an ion's own shell, which colour many such crystals, are missing. Local fields would lower the index and the absorption most for light polarised perpendicular to its layers. In our tests on four layered semiconductors, that index less the one within the layers was 0.2 to 0.6 too high, so a large birefringence may be half the real one, and a small one many times too small or of the wrong sign. If p, d or f levels of Ir form a band edge, spin–orbit coupling mixes them, which can brighten a weak or forbidden transition, though not one that parity forbids.", "Spin–orbit coupling, which is left out, narrows the band gap by an estimated 0.15 eV, and may move the onsets by as much.", "The onsets share the error of HSE06's gap. In our tests on 44 magnetic insulators of 3d metals, HSE06 missed the measured gap, mostly an edge of absorption, by 0.7 eV on average, and was usually too wide.", "Coordinates of k are in the reciprocal axes of the conventional cell.", "The remaining notes are on the crystal's structure and ground state.", "In our tests on five chlorides and bromides, the gap in r²SCAN with a U was up to 1.5 eV too narrow.", "With spin–orbit coupling a gap in r²SCAN+U+rVV10 is usually too narrow, so it needn't be nearer the real one than the gap without.", "r²SCAN+U+rVV10 can choose the wrong magnetic order, or give one to a crystal that really has none."], "values": {"refractive_index_at_long_wavelengths": 2.42, "electronic_permittivity": 5.84, "refractive_index_at_589_nm": 2.81, "refractive_index_at_589_nm_by_polarisation": {"across c": 2.96, "along c": 2.48}, "birefringence_at_long_wavelengths": 0.146, "birefringence_at_589_nm": 0.476, "abbe_number": null, "onset_of_direct_absorption_at_1_per_μm_eV": 1.92, "onset_above_band_gap_eV": 0.03, "onset_of_direct_absorption_at_10_per_μm_eV": 1.96, "direct_absorption_at_589_nm_per_μm": 15, "efficiency_of_an_ideal_solar_cell_0.5_μm_thick_by_direct_absorption_percent": 23.0}, "structure": {"cell": {"a": 6.374, "c": 12.084}, "sites": [["Fe", "2a", 0, 0, 0.25], ["Ir", "2c", "1/3", "2/3", 0.25], ["Br", "12i", 0.0205, 0.3412, 0.1313]], "relaxed_in": "r²SCAN+U+rVV10 (U = 2.5 eV on Fe)", "starting_structure": "a calculated one, made by putting other elements into a structure from the Materials Project or the Crystallography Open Database and relaxing it with the learned potential PET-OMat"}, "ground_state": {"method": "r²SCAN+U+rVV10", "program": "dft", "energy_above_hull_meV_per_atom": 0, "magnetic_order": "antiferromagnetic"}, "notes_on_the_results": {"notes": ["Every transition is moved up by 0.70 eV, which makes the least direct gap 1.92 eV, as in HSE06. The band gap in HSE06 is 1.88 eV, and without phonons nothing is absorbed between the two.", "The transition across r²SCAN+U+rVV10's least direct gap, at a point near k = (0.5, 0, 0.22), is weak: its Kane energy 2|p|²/m is 0.08 eV, as a mean over polarisations (0.06 across c and 0.11 along c). That is summed over the 2 transitions within about 0.03 eV of the lowest. The first transition at that point whose mean Kane energy is 1 eV or more lies 2.56 eV higher. But absorption is strong just above that gap, so the transition across the least direct gap doesn't describe the edge.", "Up to 9 eV, the mean ε₂, smoothed by 0.1 eV, has peaks of 4.2 at 2.1 eV, 5.8 at 3.4 eV, 5.8 at 4.6 eV and 4.0 at 6.0 eV.", "Light of 589 nm lies above the direct gap, so the index there is the real part of a complex one, which we haven't tested and which can change fast with the wavelength. The mean index doesn't rise from 656 nm to 486, where it is 3.12 and 2.18, so it has no Abbe number.", "Sunlight (AM1.5G) offers 17.4 mA/cm² above the band gap of 1.88 eV, of which a film 500 nm thick on a mirror, with no reflection at its front, absorbs 15.8. With only the radiative loss of a perfect absorber with that gap, a film's efficiency would be 23.0%."]}, "run_times": {"this_property": ["HSE06 single point with band energies (16 atoms, 32 k-points, bands at 3 k-points, spin-polarised): 1.9 min on 16 vCPUs (AMD EPYC).", "r²SCAN+U+rVV10 single point with independent-particle optics (16 atoms, 108 k-points, 172 bands, k·p interpolation between the k-points, spin-polarised): 53 s on 16 vCPUs (AMD EPYC).", "r²SCAN+U+rVV10 single point with independent-particle optics (16 atoms, 108 k-points, 1 k-point for the optics, 45 empty bands, spin-polarised): 50 s on 16 vCPUs (Intel Xeon).", "Together these used 57 vCPU-minutes."]}}